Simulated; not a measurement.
{"formula": "Ca2Pd4Sn3", "space_group": "Cmce", "property": "relaxed structure and formation energy", "method": {"name": "r²SCAN", "program": "dft", "known_error": "On alloys and other crystals with few anions or none in our tests, it missed measured formation enthalpies by 0.05 eV per atom and volumes by 1.5% on average. Its competing phases and elements may have used any of our builds. Put on one zero, their energies agreed within 0.13 meV per atom in nine of ten, but about one magnetic run in fifty ended in another state."}, "notes": ["A learned potential took the relaxation's first steps, and DFT finished it. No distortion of lower symmetry was looked for, except any that an order of spins or orbitals brings, so the crystal may be unstable against one.", "The values with spin–orbit coupling rest on a further run, with no atom moved. All the others leave it out.", "The hull is built from a list of measured and predicted phases of these elements, in the same method. Most of those were relaxed by a learned potential and then loosely by DFT, which in a few left the potential's cell as it was.", "In our tests the cohesive energies of 22 transition metals missed by 0.4 eV per atom on average, and a compound carries its elements' errors in proportion.", "The states at the Fermi level are averaged over about 0.1 eV.", "A label such as Pd1 counts that element's sites, in the structure's order.", "The formation energy is relative to fcc Ca, fcc Pd (ferromagnetic in r²SCAN, unlike the real metal; the moments lower that metal by about 10 meV per Pd atom) and grey Sn.", "Our list of phases has no other structure of this formula, so none was compared.", "r²SCAN puts grey tin, the reference for Sn, about 0.1 eV per atom too far below white tin, the metal (against the real difference in Mehl et al., arXiv:2010.07168). So a metal's formation energy can be about 0.1 eV too high for each Sn atom, as our fit to measured intermetallics also finds, with a wide scatter. That changes its energy above the hull only where elemental Sn is a competing phase."], "values": {"formation_energy_eV_per_atom": -0.737, "energy_above_hull_meV_per_atom": 12, "cohesive_energy_eV_per_atom": 4.11, "band_gap_eV": 0.0, "states_at_fermi_level_per_eV_per_atom": 0.39, "unenhanced_sommerfeld_coefficient_mJ_per_K2_per_mol_of_atoms": 0.92, "density_g_per_cm3": 7.67, "volume_Å3_per_atom": 20.74, "magnetic_order": "none", "formation_energy_with_spin_orbit_eV_per_atom": -0.732, "band_gap_with_spin_orbit_eV": 0.0, "states_at_fermi_level_with_spin_orbit_per_eV_per_atom": 0.39, "dimensions_of_bonding": 3, "is_polar": false, "nearest_neighbours_Å": {"Pd–Sn": 2.69, "Ca–Pd": 2.98}, "neighbours": {"Ca": "7 Pd at 2.98 to 3.42 Å, 5 Sn (2 at 3.28, 1 at 3.47 and 2 at 3.53 Å) and 1 Ca at 3.50 Å [2 more Sn at 3.73 Å]", "Pd1": "3 Sn (2 at 2.69 and 1 at 2.73 Å), 4 Pd (2 at 2.96 and 2 at 3.06 Å) and 4 Ca (2 at 2.98 and 2 at 3.42 Å)", "Pd2": "5 Sn (2 at 2.75, 2 at 2.76 and 1 at 2.77 Å), 2 Pd at 2.96 Å and 3 Ca (1 at 3.16 and 2 at 3.32 Å)", "Sn1": "6 Pd (4 at 2.69 and 2 at 2.77 Å) and 6 Ca (2 at 3.47 and 4 at 3.53 Å) [icosahedron]", "Sn2": "5 Pd (1 at 2.73, 2 at 2.75 and 2 at 2.76 Å), 2 Sn at 3.06 Å and 2 Ca at 3.28 Å [2 more Ca at 3.73 Å]"}, "lowest_mixture_of_other_formulas": [{"formula": "CaPd3Sn2", "space_group": "Pnma", "share_of_atoms": 0.667, "formation_energy_eV_per_atom": -0.701, "structure_is_by_analogy": true}, {"formula": "CaPdSn", "space_group": "Pnma", "share_of_atoms": 0.333, "formation_energy_eV_per_atom": -0.843, "structure_is_from": "the Materials Project"}], "energy_above_that_mixture_meV_per_atom": 12}, "structure": {"cell": {"a": 6.13, "b": 16.363, "c": 7.443}, "sites": [["Ca", "8f", 0, 0.0992, 0.4115], ["Pd", "8e", 0.25, 0.4276, 0.25], ["Pd", "8f", 0, 0.1691, 0.0163], ["Sn", "4a", 0, 0, 0], ["Sn", "8e", 0.25, 0.2608, 0.25]], "relaxed_in": "r²SCAN", "before_relaxation": {"source": "a calculated one from the Open Quantum Materials Database", "space_group": "Cmce", "cell": {"a": 6.166, "b": 16.492, "c": 7.468}, "sites": [["Ca", "8f", 0, 0.0991, 0.4102], ["Pd", "8e", 0.25, 0.4278, 0.25], ["Pd", "8f", 0, 0.1679, 0.0185], ["Sn", "4a", 0, 0, 0], ["Sn", "8e", 0.25, 0.2609, 0.25]]}}, "notes_on_the_results": {"notes": ["The relaxed crystal is itself among the listed phases, one from OQMD.", "No lower state came from starting with parallel spins."]}, "run_times": {"relaxation_and_ground_state": ["The learned potential PET-MAD, first guess at the structure, which DFT may not use (18 atoms): 9 s on 4 vCPUs (Intel Xeon).", "r²SCAN single point, 5 runs (18 atoms): from 12 s (96 k-points, light settings) to 61 s (96 k-points, spin-polarised, light settings) on 4 vCPUs, summing to 2.9 min.", "r²SCAN relaxation (18 atoms, 120 k-points, 5 steps): 36 s on 4 vCPUs (AMD EPYC 9R45).", "r²SCAN relaxation (18 atoms, 240 k-points, 5 steps): 23 s on 16 vCPUs (AMD EPYC).", "r²SCAN single point with band energies (18 atoms, 144 k-points, bands at 116 k-points): 3.5 min on 4 vCPUs (Intel Xeon Platinum 8259CL).", "r²SCAN single point with density of states (18 atoms, 48 k-points, 384-point k-mesh for the density of states): 3 s on one H100 GPU.", "r²SCAN+SOC single point with density of states (18 atoms, 48 k-points, 384-point k-mesh for the density of states): 56 s on 16 vCPUs (AMD EPYC).", "Together these used 49 vCPU-minutes and 3 s of an H100."]}}